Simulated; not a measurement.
{"step": "CC(O)CHCO* → OCCHCO* + C*", "face": "Co(0001)", "about": "Part of a network of reactions for the thermal atomic layer deposition of Co on itself. The slab was cut from the crystal at rev-vdW-DF2's lattice (a = 2.478, c = 4.003 Å), and is 6.0 Å thick, with its lowest 50% of atoms held. It's a magnet in rev-vdW-DF2, with up to 1.7 μB on an atom, and the learned potentials that proposed its structures take no spin. In rev-vdW-DF2's tests of this slab with Cl, CO and an adatom, a finer k-mesh than the energies' moved an energy of adsorption by up to 0.02 eV (1.2%), a wider cell (where the site was the same) by 0.01 eV (0.7%), and more held layers by 0.02 eV (0.9%), where the percentages are of those energies' mean size. r²SCAN+rVV10 makes the clean slab a stronger magnet than rev-vdW-DF2 does (1.80 μB an atom against 1.67), and can stand apart on it: counted from CH₄ and H₂, it puts a C atom 0.67 eV higher, against at most 0.13 on the pure metals without spin.", "method": "Plane-wave PAW DFT in our DFT code. rev-vdW-DF2 made the structures and vibrations, from starts that learned potentials proposed, and r²SCAN+rVV10, optB88-vdW and RPBE are single points on those structures. optB88-vdW is close kin to rev-vdW-DF2, so their agreement shows little, and RPBE has no dispersion, so it binds large fragments too weakly. A star marks what is adsorbed. Each fragment is alone in its cell on a clean face, where a film that grows is crowded and rough. Energies are electronic, with no zero-point energy unless they say so. The slab is Co64, with its lowest 32 atoms held, in a cell of 0.85 nm² by 22.5 Å, with a dipole correction. Its k-mesh is 2×2 shifted for structures and 3×3 shifted for energies, which are extrapolated from a Gaussian smearing of 0.2 eV. Each energy had a search for lower electronic states. rev-vdW-DF2's also tested for a magnet, and the other methods have spin only where it found one. Wavenumbers are with the slab held still, so by the reduced mass the stretch of a bond to one of its atoms is too low, by up to about half where that atom is much the lighter. Reactants and products are each at their lowest found, and apart, from runs that aren't among those timed here. Atoms count as bonded within 1.22 times the sum of their covalent radii plus 0.1 Å, and hollows of different stacking aren't told apart.", "search": "The learned potential PET-MAD began 18 scans and 40 guesses with the bonds half made, and refined the lowest, which it also tried at 24 other places. Another learned potential climbed from 32 copies of the lowest tops. DFT tried 3 of the lowest paths, and a lower one may exist. Moves between sites and conformers are taken to be faster than the step. One calculator jumped between all these structures, which is the likely cause of any warning on its trajectory's energy.", "known_errors": ["Against 15 barriers of small molecules on Ru, Rh, Ir and NiAl, derived from measurements (three are those of functionals that match molecular beams, one of them RPBE), the mean absolute error was 0.41 eV (46% of the mean size) in rev-vdW-DF2, 0.50 (55%) in r²SCAN+rVV10, 0.35 (39%) in optB88-vdW and 0.16 (18%) in RPBE. On average rev-vdW-DF2 put the 7 from the gas 0.56 eV (77%) too low, the 5 splittings on the surface 0.29 eV (31%) too low and the 3 recombinations 0.28 eV (22%) too high. In rev-vdW-DF2, 29 differences between them of over 0.2 eV (0.87 on average) were 58% off, and 86% had the right sign. So rev-vdW-DF2 missed our pass mark (0.2 eV and 25%, with differences under 50% off and 85% right in sign). RPBE met it. Trends between faces are barely tested. No measured case had a halogen, a precursor or a large ligand, or was on Mo or a silicide.", "A random 162 steps were searched again on PET-MAD alone, about three times as hard and from another seed. In rev-vdW-DF2 its top was over 0.1 eV lower (about 14% of a typical barrier) in 24, and that much higher in 11. Only 10 of the lower ones were converged saddles that lead to the products, and those were at most 0.5 eV lower.", "As a test of the program alone, VASP made r²SCAN+rVV10 single points on the same structures for 1099 steps of smaller fragments without spin. Its barriers differed from our DFT code's by a mean 0.004 eV (0.6% of their mean size), and by at most 0.03."], "outcome": "The top is a saddle that was converged on DFT's forces, with a negative curvature along its mode. DFT relaxations from its two sides gave the structures before and after it. Those could stop at 0.05 eV/Å, so either may be a shelf and no true minimum.", "top_above_the_reactants_eV": {"rev-vdW-DF2": 0.62, "r²SCAN+rVV10": 0.81, "optB88-vdW": 0.62, "RPBE": 0.74, "range": "0.19 eV, 27% of their mean size (0.19 eV without RPBE)"}, "reaction_energy_eV": {"rev-vdW-DF2": -0.1, "r²SCAN+rVV10": 0.21, "optB88-vdW": -0.12, "RPBE": 0.04, "range": "0.33 eV, 281% of their mean size (0.33 eV without RPBE)", "signs": "differ"}, "rates": {"about": "By transition-state theory, at kT/h over the highest in free energy of the top and the two sides, with no tunnelling, diffusion or count of equivalent paths. Where two fragments meet, a constant is per site, and is to be multiplied by both coverages. The adsorbate's atoms vibrate harmonically on a rigid slab, with imaginary modes and those under 50 cm⁻¹ raised to that, which understates the entropy of what is loosely bound.", "°C": [200, 300, 400], "forward": {"rev-vdW-DF2_zero_point_change_to_the_top_eV": -0.07, "rev-vdW-DF2_prefactor_over_the_top_at_300_°C_per_s": "5.3e+12", "log10_rate_constant_per_s": {"rev-vdW-DF2": [6.8, 7.9, 8.6], "r²SCAN+rVV10": [4.8, 6.2, 7.2], "optB88-vdW": [6.8, 7.9, 8.6], "RPBE": [5.5, 6.8, 7.7], "range": [2.0, 1.7, 1.4], "range_without_RPBE": [2.0, 1.7, 1.4]}}, "backward": {"rev-vdW-DF2_zero_point_change_to_the_top_eV": -0.02, "rev-vdW-DF2_prefactor_over_the_top_at_300_°C_per_s": "4.5e+12", "log10_rate_constant_per_s": {"rev-vdW-DF2": [5.1, 6.5, 7.4], "r²SCAN+rVV10": [6.5, 7.6, 8.3], "optB88-vdW": [5.0, 6.4, 7.3], "RPBE": [5.4, 6.7, 7.6], "range": [1.5, 1.2, 1.0], "range_without_RPBE": [1.5, 1.2, 1.0]}}}, "in_rev-vdW-DF2": {"apart": {"CC(O)CHCO*": "C to 3 Co (×2); C to 1 Co (×2); O to 1 Co", "C*": "C to 3 Co", "OCCHCO*": "O to 1 Co (×2); C to 3 Co (×2); C to 1 Co"}, "along_the_path": {"before": {"eV_against_the_top_on_the_structures_mesh": -0.65, "parting_C1–C2_Å": 1.46, "bonded": "C to 3 Co (×2); C to 1 Co (×2); O to 2 Co; O to 1 Co"}, "top": {"eV_against_the_top_on_the_structures_mesh": 0.0, "parting_C1–C2_Å": 1.92, "bonded": "C to 3 Co (×2); C to 1 Co (×2); O to 2 Co; O to 1 Co"}, "after": {"eV_against_the_top_on_the_structures_mesh": -0.7, "parting_C1–C2_Å": 2.85, "bonded": "C to 3 Co (×3); O to 1 Co (×2); C to 1 Co"}}, "at_the_top": {"bonds_to_the_slab_Å": {"C1–Co(s)": [1.81, 1.82, 1.83], "C2–Co(s)": [1.89], "O3–Co(s)": [2.17, 2.18], "C4–Co(s)": [2.24], "C6–Co(s)": [1.93, 2.11, 2.32], "O7–Co(s)": [2.0]}, "own_bonds_Å": {"C1–C2": 1.92, "C2–O3": 1.31, "C2–C4": 1.44, "C4–H5": 1.1, "C4–C6": 1.43, "C6–O7": 1.29}, "bader_charge_e": -1.62, "bader_charges_e": {"C1": -0.56, "C2": 0.57, "O3": -1.06, "C4": -0.07, "H5": 0.09, "C6": 0.45, "O7": -1.03}, "work_function_eV": {"clean": 5.21, "with_it": 5.36}, "d_band_centre_of_the_bonded_atoms_when_clean_eV": -1.39, "moment_of_the_cell_μB": {"clean": 106.89, "with_it": 103.29}, "largest_move_of_a_slab_atom_Å": 0.23, "wavenumbers_cm-1": "438i 127 164 210 239 288 306 363 427 470 486 532 591 611 774 1053 1070 1178 1325 1347 3039", "structure_Å": "C1 0.00 0.00 1.06; C2 -0.19 1.84 1.57; O3 -1.44 2.14 1.81; C4 0.94 2.53 2.14; H5 0.80 3.18 3.01; C6 2.24 2.34 1.58; O7 3.32 2.88 2.02; Co(s) -1.26 -0.91 0.09; Co(s) 1.25 -0.89 0.08; Co(s) 0.00 1.27 -0.23; Co(s) -2.51 1.26 0.11; Co(s) -1.31 3.40 0.05; Co(s) 1.18 3.37 0.07; Co(s) 2.49 1.24 0.01; Co(s) 3.72 3.40 0.13"}}, "run_times": ["a search for a fragment's poses with the learned potential PET-MAD (71 atoms): 588 s on 16 vCPUs (AMD EPYC).", "a search for a step's saddles with the learned potential PET-MAD (71 atoms): 691 s on 16 vCPUs (AMD EPYC).", "rev-vdW-DF2 search for a saddle and its ends in our DFT code, with the learned potential PET-MAD choosing the steps (71 atoms): 1,544 s on 16 vCPUs (AMD EPYC).", "rev-vdW-DF2 relaxation of a slab in our DFT code (64 atoms): 82 s on 16 vCPUs (Intel Xeon).", "rev-vdW-DF2 single point on a slab in our DFT code, with a search for lower electronic states, 3 runs (64 to 71 atoms): 138 to 294 s each on 16 vCPUs (AMD EPYC, Intel Xeon).", "r²SCAN+rVV10 single point on a slab in our DFT code, with a search for lower electronic states, 2 runs (64 to 71 atoms): 241 to 327 s each on 16 vCPUs (AMD EPYC).", "optB88-vdW single point on a slab in our DFT code, with a search for lower electronic states, 2 runs (64 to 71 atoms): 170 to 277 s each on 16 vCPUs (AMD EPYC, Intel Xeon).", "RPBE single point on a slab in our DFT code, with a search for lower electronic states, 2 runs (64 to 71 atoms): 124 to 185 s each on 16 vCPUs (AMD EPYC, Intel Xeon).", "searches for saddles and their ends with a learned potential, and not DFT (71 atoms): 18 s on one shared H100.", "rev-vdW-DF2 force constants of an adsorbate by finite differences in our DFT code, 2 runs (71 atoms): 534 to 1,202 s each on 16 vCPUs (AMD EPYC, Intel Xeon)."]}